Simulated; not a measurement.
{"formula": "K3Ac2ScS6", "space_group": "C2/m", "property": "band gap", "method": {"name": "HSE06, without phonons or spin–orbit coupling, but for the values that name the coupling", "program": "dft", "known_error": "In our tests on 150 semiconductors to which it gave 1 to 4 eV, HSE06 missed the measured gap by 0.3 eV on average, and was up to about 1 eV too narrow in ionic ones."}, "notes": ["The change that spin–orbit coupling makes to the gap is from HSE06 made self-consistent with it.", "In our tests on 16 gaps under 4 eV, HSE06 with the coupling was 0.2 eV narrower than measured on average, and it can be 1 eV narrower in an ionic crystal.", "Coordinates of k are in the reciprocal axes of the conventional cell."], "structure": {"cell": {"a": 7.307, "b": 12.66, "c": 7.684, "beta": 108.58}, "sites": [["K", "2a", 0, 0, 0], ["K", "4g", 0, 0.3327, 0], ["Sc", "2d", 0, 0.5, 0.5], ["Ac", "4h", 0, 0.1665, 0.5], ["S", "4i", 0.2679, 0, 0.7072], ["S", "8j", 0.2209, 0.3488, 0.7089]], "relaxed_in": "r²SCAN+rVV10", "starting_structure": "a calculated one from the Alexandria database"}, "values": {"band_gap_eV": 3.43, "gap_type": "indirect", "valence_top_at": "Γ", "conduction_bottom_at": "zone-boundary point k = (0, 1, 0)", "least_direct_gap_eV": 3.61, "least_direct_gap_at": "zone-boundary point k = (0, 1, 0)", "band_gap_with_spin_orbit_eV": 3.36, "least_direct_gap_with_spin_orbit_eV": 3.53}, "ground_state": {"method": "r²SCAN+rVV10", "program": "dft", "energy_above_hull_meV_per_atom": 43, "band_gap_eV": 2.77, "band_gap_with_spin_orbit_eV": 2.71, "magnetic_order": "none"}, "run_times": {"this_property": ["HSE06 single point with band energies, 2 runs (12 atoms): 20 s (18 k-points, bands at 1 k-point) and 44 s (30 k-points, bands at 5 k-points) on 16 vCPUs (Intel Xeon).", "HSE06+SOC single point with band energies (12 atoms, 18 k-points, bands at 1 k-point): 8.6 min on 32 vCPUs (Intel Xeon).", "Together these used 4.9 vCPU-hours."]}}